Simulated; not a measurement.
{"formula": "Sc2Pd3Cu2", "space_group": "C2/m", "property": "electric field gradients and quadrupole couplings", "method": {"name": "r²SCAN", "program": "our DFT code", "known_error": "In our tests on 74 crystals, 83 quadrupole couplings of various elements lay typically 10% from the measured ones, and within 25% four times in five, though small ones can be far off."}, "notes": ["The gradients are for atoms at rest. Vzz is the tensor's principal value of largest size. A coupling is the size of eQVzz/h, for the isotope's tabulated quadrupole moment Q (Stone, IAEA, INDC(NDS)-0833, 2021). A site's number counts its element's sites in the structure's order."], "caution": "Some of these results are doubtful; see the notes after them.", "structure": {"cell": {"a": 9.005, "b": 3.957, "c": 6.075, "beta": 94.55}, "sites": [["Sc", "4i", 0.4122, 0, 0.2665], ["Pd", "2a", 0, 0, 0], ["Pd", "4i", 0.2908, 0, 0.8296], ["Cu", "4i", 0.1297, 0, 0.4225]], "relaxed_in": "r²SCAN", "starting_structure": "a calculated one from the Alexandria database"}, "values": {"sites": {"Sc": {"Vzz_1e21_V_per_m2": 1.57, "asymmetry": 0.09, "isotope": "45Sc", "quadrupole_coupling_size_MHz": 8.34, "highest_NQR_line_MHz": 1.78}, "Pd1": {"Vzz_1e21_V_per_m2": -14.7, "asymmetry": 0.27, "isotope": "105Pd", "quadrupole_coupling_size_MHz": 235, "highest_NQR_line_MHz": 69.6}, "Pd2": {"Vzz_1e21_V_per_m2": 4.75, "asymmetry": 0.45, "isotope": "105Pd", "quadrupole_coupling_size_MHz": 75.8, "highest_NQR_line_MHz": 21.9}, "Cu": {"Vzz_1e21_V_per_m2": -1.33, "asymmetry": 0.53, "Vzz_axis": "at 50° to its shortest bond (to Cu)", "isotope": "63Cu", "quadrupole_coupling_size_MHz": 7.09, "highest_NQR_line_MHz": 3.71}}}, "ground_state": {"method": "r²SCAN", "program": "our DFT code", "energy_above_hull_meV_per_atom": 72, "magnetic_order": "none"}, "notes_on_the_results": {"notes": ["By Löwdin's projections, Cu's d orbitals hold 9.73 electrons, and dxy + dx²−y² − (dxz + dyz)/2 − dz² is 0.00, with z along the axis of Vzz. These counts move charge from anions to cations, so they compare only between sites with like neighbours, and to about 0.03 electron. A positive imbalance makes Vzz more positive, but uneven p orbitals, which aren't counted, often outweigh it.", "The gradient at Pd1 and Pd2 is what is left of large parts that cancel. In our repeats of gradients over 0.3 × 10²¹ V/m² that passed our other checks, our DFT code's and VASP's sizes differed by over a quarter at 3 of 36 sites of Pd and 12 of 55 of Pt.", "At Sc, Pd1 and Pd2, a coarser mesh of k-points may change the gradient by up to a quarter, or by 0.04 × 10²¹ V/m² where it is small."]}, "run_times": {"this_property": ["Our DFT code, r²SCAN single point with electric field gradients, 2 runs (7 atoms): 19 s (1,764 k-points) and 33 s (3,888 k-points) on 16 vCPUs (AMD EPYC).", "Our DFT code, r²SCAN single point (7 atoms, 864 k-points): 9 s on 16 vCPUs (AMD EPYC).", "Together these used 16 vCPU-minutes."]}}